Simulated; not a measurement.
{"formula": "Mn2(SO4)3", "space_group": "R-3", "property": "effective masses", "method": {"name": "r²SCAN+U without spin–orbit coupling or phonons, as the bare bands' conductivity masses, averaged over each edge's carriers at 300 K", "program": "The DFT code and BoltzTraP2 26.3.1"}, "notes": ["A carrier's mass is the harmonic mean over directions.", "The distance to the next band is the least at one k-point, among the states within 0.1 eV of the edge.", "The moments are held in their order, which a real crystal may have lost at 300 K. Another order, even of nearly the same energy, can halve or double a heavy mass.", "These masses can depend strongly on the U, and with the same U two codes differed by a quarter in one of our tests. Real carriers in such a crystal may hop as small polarons, which are left out.", "Coordinates of k are in the reciprocal axes of the conventional cell.", "The remaining notes are on the crystal's structure and ground state.", "In our tests on oxides of divalent Mn or Ni, the gap in r²SCAN with a U was mostly too narrow, by up to 1.8 eV.", "r²SCAN+U can choose the wrong magnetic order, or give one to a crystal that really has none."], "caution": "Some of these results are doubtful; see the notes after them.", "structure": {"cell": {"a": 8.08, "c": 23.14}, "sites": [["Mn", "6c", 0, 0, 0.1441], ["Mn", "6c", 0, 0, 0.3409], ["S", "18f", 0.0157, 0.303, 0.2535], ["O", "18f", 0.0481, 0.2323, 0.1995], ["O", "18f", 0.052, 0.8255, 0.0853], ["O", "18f", 0.0848, 0.8605, 0.7036], ["O", "18f", 0.0971, 0.8745, 0.3899]], "relaxed_in": "r²SCAN+U (U = 1.7 eV on Mn)", "starting_structure": "a calculated one from the Alexandria database"}, "values": {"electron_mass_mₑ": 22, "electron_masses_by_direction_mₑ": {"in the ab plane": 24, "along c": 20}, "electron_density_of_states_mass_mₑ": 22, "effective_density_of_conduction_states_at_300_K_per_cm3": 2.6e+21, "conduction_bottom_at": "zone-boundary point k = (0, 0.5, 1)", "distance_to_the_next_conduction_band_of_its_spin_eV": 0.0, "hole_mass_mₑ": 25, "hole_masses_by_direction_mₑ": {"in the ab plane": 30, "along c": 19}, "hole_density_of_states_mass_mₑ": 22, "effective_density_of_valence_states_at_300_K_per_cm3": 2.6e+21, "valence_top_at": "near k = (0.17, 0.33, 0.67)", "distance_to_the_next_valence_band_of_its_spin_eV": 0.0}, "ground_state": {"method": "r²SCAN+U", "program": "dft", "energy_above_hull_meV_per_atom": 14, "magnetic_order": "antiferromagnetic"}, "notes_on_the_results": {"notes": ["The conduction band comes within 0.02 eV of its bottom at a point near k = (0.17, 0.33, 0.67) too.", "HSE06 puts the valence top near k = (0.25, 0.25, 0.6), so the holes' masses may differ from these.", "The gap of these bands, 0.90 eV, is well under HSE06's, 1.68, but HSE06 can overstate the gaps of such compounds, so either may be the nearer.", "A check of the slopes at some points suggests that the interpolation makes the holes about 10% too heavy.", "The remaining notes are on the crystal's structure and ground state.", "The crystal lies 14 meV per atom above another structure of this formula, one from the Materials Project in space group P2_1/c."], "on_the_method": {"known_error": "We have no test on magnets or on bands as narrow as its electrons' and holes', whose masses depend strongly on the functional and the U, and whose real carriers often hop as small polarons."}}, "run_times": {"this_property": ["r²SCAN+U single point with band energies, 6 runs (34 atoms, 98 k-points, spin-polarised): from 29 s (bands at 2 k-points) to 5.5 min (bands at 320 k-points) on 16 vCPUs (AMD EPYC), summing to 15 min.", "BoltzTraP2, band interpolation and Boltzmann transport (34 atoms, 8 bands, 160 irreducible k-points): 4 s on 4 vCPUs (AMD EPYC).", "Together these used 3.9 vCPU-hours."]}}